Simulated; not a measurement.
{"formula": "Ca2CoF7", "space_group": "Pnma", "property": "band gap", "method": {"name": "HSE06, without phonons or spin–orbit coupling", "program": "dft", "known_error": "In our tests on 44 magnetic insulators of 3d metals, HSE06 missed the measured gap, mostly an edge of absorption, by 0.7 eV on average, and was usually too wide."}, "notes": ["Excitations within a partly filled d shell can absorb light far below this gap.", "Coordinates of k are in the reciprocal axes of the conventional cell.", "The remaining notes are on the crystal's structure and ground state.", "r²SCAN+U can choose the wrong magnetic order, or give one to a crystal that really has none."], "values": {"band_gap_eV": 4.38, "gap_type": "direct", "valence_top_at": "zone-boundary point k = (0, 0.5, 0.5)", "conduction_bottom_at": "zone-boundary point k = (0, 0.5, 0.5)", "least_direct_gap_eV": 4.38, "sizes_of_the_largest_moments_within_atomic_spheres_μB": {"Co": 3.18, "F": 0.15}}, "structure": {"cell": {"a": 7.802, "b": 7.07, "c": 9.732}, "sites": [["Ca", "4c", 0.1228, 0.25, 0.2452], ["Ca", "4c", 0.3127, 0.25, 0.8958], ["Co", "4c", 0.3218, 0.25, 0.5569], ["F", "4c", 0.0462, 0.25, 0.0121], ["F", "4c", 0.1028, 0.25, 0.6263], ["F", "4c", 0.3779, 0.25, 0.1281], ["F", "8d", 0.1152, 0.5667, 0.1953], ["F", "8d", 0.2522, 0.0667, 0.4184]], "relaxed_in": "r²SCAN+U (U = 2.3 eV on Co)", "starting_structure": "a guess, made by putting other elements into another crystal's structure, and relaxing or resizing it with learned potentials"}, "ground_state": {"method": "r²SCAN+U", "program": "dft", "energy_above_hull_meV_per_atom": 16, "band_gap_eV": 2.77, "magnetic_order": "antiferromagnetic"}, "notes_on_the_results": {"notes": ["The conduction bands are as low at the zone-boundary point k = (0, 0.5, 0), to within 0.01 eV."]}, "run_times": {"this_property": ["HSE06 single point with band energies (40 atoms, 3×3×3 k-mesh, bands at 8 k-points, spin-polarised): 2.3 min on 32 vCPUs (AMD EPYC)."]}}